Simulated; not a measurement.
{"formula": "BiTaO4", "space_group": "Pnna", "property": "surface energy and band edges", "of": {"face": "(1 0 1)", "termination": "Bi, with O at 0.41 Å beneath it as cut"}, "method": {"name": "r²SCAN on a slab, with HSE06 for the band edges that are marked so", "program": "dft", "known_error": "In our tests on ten faces, ionisation energies were on average 0.4 eV off in HSE06 and 0.8 in r²SCAN, and up to 1.1 and 1.7 too low (MgO), and seven faces' affinities 0.3 and 0.4 eV off on average, and up to 0.9 and 1.2; the surface energy is untested."}, "notes": ["The band edges are the crystal's own, and leave out the face's states in the gap.", "The slab is bare and stoichiometric. A learned potential (PET-OMat) chose its cut and starting positions, from which r²SCAN relaxed it, with its middle held. A reconstruction may have been missed.", "The remaining notes are on the crystal's structure and ground state.", "With spin–orbit coupling a gap in r²SCAN is usually too narrow, so it needn't be nearer the real one than the gap without."], "structure": {"cell": {"a": 5.66, "b": 11.8, "c": 4.984}, "sites": [["Bi", "4c", 0.25, 0, 0.2209], ["Ta", "4d", 0.6363, 0.25, 0.25], ["O", "8e", 0.0848, 0.0977, 0.9123], ["O", "8e", 0.1435, 0.6959, 0.0059]], "relaxed_in": "r²SCAN", "starting_structure": "a measured one from the Crystallography Open Database", "slab": {"atoms": 120, "thickness_A": 18.7, "surface_cell": {"a": 7.54, "b": 11.8, "gamma": 90.0}}}, "values": {"surface_energy_J_per_m2": 0.91, "ionisation_energy_eV": 5.82, "electron_affinity_eV": 2.28, "ionisation_energy_hse06_eV": 6.47, "electron_affinity_hse06_eV": 2.0, "gap_at_face_eV": 3.42, "filled_surface_states_above_valence_top_eV": 0.13, "tensile_surface_stress_averaged_over_directions_N_per_m": 2.9, "outer_atoms_move_out_from_slab_middle_A": {"Bi": -0.14}}, "ground_state": {"method": "r²SCAN", "program": "dft", "energy_above_hull_meV_per_atom": 0, "magnetic_order": "none"}, "notes_on_the_results": {"notes": ["The cut breaks 4.5 Bi–O (2.32 Å) and 4.5 Ta–O (2.10 Å) bonds per nm², besides 9.0 Bi–O (2.75 Å) contacts, for the two new faces together.", "The values leave out spin–orbit coupling, which takes the crystal's gap from 3.54 to 3.27 eV, and can move both band edges.", "The remaining notes are on the crystal's structure and ground state.", "Without spin–orbit coupling, a wide gap in r²SCAN of an oxide of Bi is typically within about 10% of the measured edge of absorption."]}, "run_times": {"this_property": ["The learned potential PET-OMat, first guess at the structure, which DFT may not use (24 atoms): 9 s on 4 vCPUs (AMD EPYC).", "The learned potential PET-OMat, screening and relaxations of candidate slabs, 3 runs (at most 128 atoms): from 2.3 min (1 face) to 9.9 min (12 faces) on 16 vCPUs (Intel Xeon), summing to 16 min.", "r²SCAN relaxation in a fixed cell, 6 runs (cell with vacuum): from 1.9 min (24 atoms, 12 k-points, 8 steps) to 29 min (72 atoms, 8 k-points, 35 steps) on 16 vCPUs, summing to 71 min.", "r²SCAN single point, 8 runs (cell with vacuum): from 6 s (24 atoms, 20 k-points) to 79 s (120 atoms, 6 k-points) on 16 vCPUs (AMD EPYC), summing to 4.2 min.", "r²SCAN single point, 4 runs (24 atoms): from 8 s (9 k-points, cell with vacuum) to 26 s (50 k-points) on 4 vCPUs, summing to 77 s.", "r²SCAN single point with band energies, 3 runs (cell with vacuum): from 81 s (48 atoms, 20 k-points, bands at 38 k-points) to 8.9 min (120 atoms, 6 k-points, bands at 14 k-points) on 16 vCPUs, summing to 12 min.", "r²SCAN single point with band energies, 2 runs (24 atoms, bands at 1 k-point): 15 s (18 k-points) and 19 s (30 k-points) on 4 vCPUs (Intel Xeon).", "HSE06 single point with band energies (24 atoms, 18 k-points, bands at 3 k-points): 52 s on 16 vCPUs (AMD EPYC).", "HSE06 single point (72 atoms, 4 k-points, cell with vacuum): 18 min on 32 vCPUs (AMD EPYC).", "HSE06 single point, 2 runs (cell with vacuum): 2.8 min (24 atoms, 9 k-points) and 17 min (48 atoms, 6 k-points) on 16 vCPUs.", "Together these used 43 vCPU-hours.", "These runs were for 3 cuts of its faces together."]}}